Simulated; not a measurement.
{"formula": "Sr2GeN2", "space_group": "P4_2/mbc", "property": "surface energy and work function", "of": {"face": "(1 0 0)", "termination": "Ge, with N at 1.06 Å beneath it as cut"}, "method": {"name": "r²SCAN on a slab", "program": "dft", "known_error": "In our r²SCAN tests, work functions were 0.2 eV too low on average and up to 0.7 (37 faces of 16 crystals), and five elements' mean surface energies within 21% of measurement; compounds' are untested."}, "notes": ["The surface stress is rough: in our test on one face of a metal, it went from 0.8 to 1.9 N/m with the mesh and the thickness.", "The cut isn't flat, but goes round some atoms.", "The cut breaks 6.3 Sr–N (2.61 to 2.68 Å) and 3.2 Ge–N (1.88 Å) bonds per nm², for the two new faces together.", "The slab is bare and stoichiometric. A learned potential (PET-OMat) chose its cut and starting positions, from which r²SCAN relaxed it. A reconstruction may have been missed, and no other thickness was tried."], "caution": "Some of these results are doubtful; see the notes after them.", "structure": {"cell": {"a": 11.768, "c": 5.387}, "sites": [["Sr", "8h", 0.0222, 0.3483, 0], ["Sr", "8h", 0.133, 0.919, 0], ["Ge", "8h", 0.2441, 0.6508, 0], ["N", "8h", 0.0989, 0.1337, 0], ["N", "8h", 0.1656, 0.5119, 0]], "relaxed_in": "r²SCAN", "starting_structure": "a measured one from the Crystallography Open Database", "slab": {"atoms": 40, "thickness_A": 11.8, "surface_cell": {"a": 5.39, "b": 11.77, "gamma": 90.0}}}, "values": {"surface_energy_J_per_m2": 0.93, "work_function_eV": null, "tensile_surface_stress_averaged_over_directions_N_per_m": 1.7, "outer_atoms_move_out_from_slab_middle_A": {"Ge": -0.2}}, "ground_state": {"method": "r²SCAN", "program": "dft", "energy_above_hull_meV_per_atom": 0, "magnetic_order": "none"}, "notes_on_the_results": {"notes": ["The crystal has next to no gap, but the slab has one of 0.22 eV, and its Fermi level is taken at the middle of that. So its levels are unreliable, and aren't given as values.", "Relaxing forms new Ge–N bonds of 1.85 Å in place of severed ones.", "It moves N atoms by up to 1.4 Å, so the values are of a face that has rearranged, and may no longer end as it was cut.", "Another cut of this face gives 0.99 J/m².", "The remaining notes are on the crystal's structure and ground state.", "The ground state's bands, in r²SCAN, touch or overlap only slightly, and that functional can close a real gap."]}, "run_times": {"this_property": ["The learned potential PET-OMat, first guess at the structure, which DFT may not use (40 atoms): 8 s on 4 vCPUs (Intel Xeon).", "The learned potential PET-OMat, screening and relaxations of candidate slabs, 4 runs: from 97 s (at most 112 atoms, 1 face) to 8.2 min (at most 200 atoms, 8 faces) on 16 vCPUs (AMD EPYC), summing to 14 min.", "r²SCAN relaxation in a fixed cell, 4 runs (cell with vacuum): from 61 s (40 atoms, 28 k-points, 5 steps) to 86 s (40 atoms, 28 k-points, 7 steps) on 16 vCPUs (AMD EPYC), summing to 4.8 min.", "r²SCAN single point, 7 runs: from 25 s (40 atoms, 325 k-points) to 1.8 min (80 atoms, 44 k-points, cell with vacuum) on 16 vCPUs (AMD EPYC), summing to 7.6 min.", "r²SCAN single point with band energies, 3 runs (cell with vacuum): from 97 s (80 atoms, 25 k-points, bands at 8 k-points) to 2.7 min (80 atoms, 44 k-points, bands at 18 k-points) on 16 vCPUs (AMD EPYC), summing to 6.0 min.", "Together these used 8.7 vCPU-hours.", "These runs were for 4 cuts of its faces together."]}}